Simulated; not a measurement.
{"formula": "Li2Ag(CO3)2", "space_group": "P-1", "property": "a calculation that gave no result", "of": {"calculation": "magnetocrystalline anisotropy", "settings": {"functional": "r2SCAN", "self-consistent": false}}, "method": {"name": "magnetocrystalline anisotropy, for the crystal as relaxed in r²SCAN", "program": "dft"}, "notes": ["The remaining notes are on the crystal's structure and ground state.", "r²SCAN can choose the wrong magnetic order, or give one to a crystal that really has none."], "caution": "The crystal's structure or ground state is in some doubt; see the notes after the results.", "structure": {"cell": {"a": 4.785, "b": 4.951, "c": 5.837, "alpha": 77.01, "beta": 83.84, "gamma": 61.64}, "sites": [["Li", "2i", 0.2914, 0.463, 0.6486], ["Ag", "1a", 0, 0, 0], ["C", "2i", 0.3624, 0.2162, 0.2527], ["O", "2i", 0.0877, 0.2334, 0.233], ["O", "2i", 0.373, 0.4459, 0.3078], ["O", "2i", 0.3856, 0.0335, 0.7788]], "relaxed_in": "r²SCAN", "starting_structure": "a calculated one from the Alexandria database"}, "ground_state": {"method": "r²SCAN", "program": "dft", "energy_above_hull_meV_per_atom": 9, "magnetic_order": "antiferromagnetic", "kind_of_order_is_decided_in_this_method": false}, "notes_on_the_results": {"notes": ["The anisotropy is not settled, since second variation couldn't be solved, and self-consistent runs alone aren't made for an order of so low a symmetry. The finest k-mesh has 72 points, with a smearing of 0.05 eV.", "The remaining notes are on the crystal's structure and ground state.", "The magnetic order is undecided, since the lowest states are too close to rank with confidence.", "The gap depends on the order: in r²SCAN and on the same k-points, another state, with a net moment of 1.0 μB per formula unit, has a gap that is 0.09 eV narrower.", "Without a U, the gap in r²SCAN of a compound with moments on an open d shell can be several times too narrow."]}, "run_times": {"this_calculation": ["r²SCAN single point with force-theorem magnetic anisotropy, stopped by an error (22 atoms, 72 k-points, spin-polarised): 64 s on 16 vCPUs (Intel Xeon).", "r²SCAN single point (22 atoms, 72 k-points, spin-polarised): 18 s on 16 vCPUs (Intel Xeon).", "pymatgen, Ewald sums of magnetic dipoles: 1 s on 4 vCPUs (AMD EPYC).", "Together these used 22 vCPU-minutes."]}}